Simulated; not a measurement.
{"formula": "C15H12MoN2O6", "space_group": "P-1", "property": "effective masses", "method": {"name": "r²SCAN+rVV10 without spin–orbit coupling or phonons, as the bare bands' conductivity masses, averaged over each edge's carriers at 300 K", "program": "The DFT code and BoltzTraP2 26.3.1", "known_error": "We have no test on crystals of molecules or on bands as narrow as its electrons', whose masses depend strongly on the functional, and whose real carriers often hop as small polarons."}, "notes": ["A carrier's mass is the harmonic mean over directions.", "The distance to the next band is the least at one k-point, among the states within 0.1 eV of the edge.", "A density-of-states mass gives the effective density of states at 300 K, and can lie under the conductivity mass where a band isn't parabolic.", "Values are capped at 50 mₑ. A heavier mass is only rough, and the interpolation's noise can make it far too light.", "Coordinates of k are in the reciprocal axes of the conventional cell."], "caution": "The crystal's structure or ground state is in some doubt; see the notes after the results.", "structure": {"cell": {"a": 9.09, "b": 9.734, "c": 10.238, "alpha": 63.86, "beta": 64.25, "gamma": 89.76}, "sites": [["N", "2i", 0.1767, 0.096, 0.4777], ["N", "2i", 0.2194, 0.2116, 0.3204], ["H", "2i", -0.0151, 0.1966, 0.5578], ["H", "2i", 0.0213, 0.379, 0.7034], ["H", "2i", 0.0604, 0.4725, 0.2482], ["H", "2i", 0.1434, 0.502, 0.7247], ["H", "2i", 0.2158, 0.2739, 0.758], ["H", "2i", 0.2257, 0.8921, 0.1744], ["H", "2i", 0.2292, 0.4306, 0.0635], ["H", "2i", 0.2426, 0.6167, 0.3342], ["H", "2i", 0.3492, 0.0642, 0.8674], ["H", "2i", 0.3523, 0.6154, 0.766], ["H", "2i", 0.3614, 0.7957, 0.0289], ["H", "2i", 0.4123, 0.2977, 0.4881], ["Mo", "2i", 0.3366, 0.9252, 0.4985], ["C", "2i", 0.0203, 0.003, 0.2314], ["C", "2i", 0.0161, 0.2228, -0.003], ["C", "2i", 0.0162, 0.4421, 0.7707], ["C", "2i", 0.0472, 0.1028, 0.5961], ["C", "2i", 0.0555, 0.8764, 0.8305], ["C", "2i", 0.1604, 0.1981, 0.8907], ["C", "2i", 0.1674, 0.9828, 0.1218], ["C", "2i", 0.236, 0.0792, 0.9529], ["C", "2i", 0.3451, 0.4203, 0.9773], ["C", "2i", 0.3556, 0.1987, 0.2131], ["C", "2i", 0.3578, 0.6083, 0.2447], ["C", "2i", 0.4135, 0.5232, 0.8096], ["C", "2i", 0.4251, 0.7084, 0.0764], ["C", "2i", 0.4252, 0.3039, 0.0369], ["C", "2i", 0.4366, 0.4898, 0.3029], ["O", "2i", 0.0624, 0.6633, 0.0545], ["O", "2i", 0.1953, 0.8551, 0.7284], ["O", "2i", 0.2437, 0.7882, 0.4814], ["O", "2i", 0.3626, 0.39, 0.4673], ["O", "2i", 0.4344, 0.0881, 0.2638], ["O", "2i", 0.4715, 0.1237, 0.5117]], "relaxed_in": "r²SCAN+rVV10", "starting_structure": "a measured one from the Crystallography Open Database"}, "values": {"electron_mass_mₑ": 32, "electron_masses_by_direction_mₑ": {"along a": 13, "at 16° from the normal to the ab plane": "over 50", "at 13° from the normal to the ac plane": "over 50"}, "electron_density_of_states_mass_mₑ": 13, "effective_density_of_conduction_states_at_300_K_per_cm3": 1.1e+21, "conduction_bottom_at": "zone-boundary point k = (0.5, 0, 0.5)", "distance_to_the_next_conduction_band_eV": 0.17, "hole_mass_mₑ": 1.8, "hole_masses_by_direction_mₑ": {"at 7° from the normal to the ab plane": 0.78, "at 7° from [110]": 2.9, "at 4° from [1−10]": 14}, "hole_density_of_states_mass_mₑ": 2.5, "effective_density_of_valence_states_at_300_K_per_cm3": 9.7e+19, "valence_top_at": "zone-boundary point k = (0, 0.5, 0.5)", "distance_to_the_next_valence_band_eV": 0.14}, "ground_state": {"method": "r²SCAN+rVV10", "program": "dft", "energy_above_hull_meV_per_atom": 258, "magnetic_order": "none"}, "notes_on_the_results": {"notes": ["Electrons, whose edge lies at the zone-boundary point k = (0.5, 0, 0.5): 12.8 mₑ along a, 74 at 16° from the normal to the ab plane and 340 at 13° from the normal to the ac plane, with a harmonic mean of 31.7. Their density-of-states mass, with all bands and valleys, is 12.7 mₑ. At the edge's own wavevector, the next band lies 0.32 eV higher. Among the states within 0.1 eV of the edge, that vertical distance falls to about 0.17 eV.", "The remaining notes are on the crystal's structure and ground state.", "In our tests on crystals of molecules, so narrow a gap in r²SCAN+rVV10 was typically 25 to 40% narrower than HSE06's."]}, "run_times": {"this_property": ["r²SCAN+rVV10 single point with band energies, 6 runs (72 atoms, 3×3×3 k-mesh): from 9 s (bands at 1 k-point) to 2.9 min (bands at 296 k-points) on 16 vCPUs, summing to 10 min.", "BoltzTraP2, band interpolation and Boltzmann transport (72 atoms, 6 bands, 559 irreducible k-points): 4 s on 4 vCPUs (Intel Xeon).", "Together these used 2.7 vCPU-hours."]}}